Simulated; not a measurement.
{"formula": "NiSb3(PO4)6", "space_group": "R3", "property": "electric field gradients and quadrupole couplings", "method": {"name": "r²SCAN+U (U = 2.4 eV on Ni)", "program": "our DFT code", "known_error": "In our tests on 74 crystals, none a known magnet or with a U, 83 quadrupole couplings lay typically 10% from the measured ones, but small ones can be far off, and in four salts with nearly degenerate d orbitals Fe's Mössbauer splittings were mostly 1.6 to 3 times too large."}, "notes": ["The gradients are for atoms at rest. Vzz is the tensor's principal value of largest size. A coupling is the size of eQVzz/h, for the isotope's tabulated quadrupole moment Q (Stone, IAEA, INDC(NDS)-0833, 2021). A site's number counts its element's sites in the structure's order.", "Spin–orbit coupling is left out, which can move the gradients at and beside Sb. In our tests it moved some heavy elements' by next to nothing, and Bi's in Bi₂Se₃ by over half.", "The gradient at Ni is less sure than the known error says. In our repeats of gradients over 0.3 × 10²¹ V/m² that passed our other checks, our DFT code's and VASP's sizes differed by over a quarter at 17 of 48 sites of Ni and 12 of 44 of Ir, against 4% of all others.", "The gradients are those of the magnetic state, whose order, uneven filling of the orbitals or slight distortion can give a site a gradient or an asymmetry that the structure's symmetry forbids. Where it makes a site's atoms differ, the largest is given. An NQR line leaves out the hyperfine field of that order, which would split it.", "The remaining notes are on the crystal's structure and ground state.", "In our tests on oxides, the gap in r²SCAN with a U missed measured ones by 0.5 eV on average, and was about as often too wide as too narrow.", "r²SCAN+U can choose the wrong magnetic order, or give one to a crystal that really has none."], "caution": "The crystal's structure or ground state is in some doubt; see the notes after the results.", "structure": {"cell": {"a": 8.273, "c": 22.215}, "sites": [["Ni", "3a", 0, 0, 0.0037], ["Sb", "3a", 0, 0, 0.2138], ["Sb", "3a", 0, 0, 0.499], ["Sb", "3a", 0, 0, 0.708], ["P", "9b", 0.004, 0.2848, 0.104], ["P", "9b", 0.0025, 0.7127, 0.6079], ["O", "9b", 0.0835, 0.2213, 0.7583], ["O", "9b", 0, 0.8028, 0.5472], ["O", "9b", 0.0855, 0.2201, 0.0561], ["O", "9b", -0.0302, 0.8011, 0.268], ["O", "9b", 0.1429, 0.4613, 0.8325], ["O", "9b", 0.1976, 0.7532, 0.3236], ["O", "9b", 0.1968, 0.7566, 0.6222], ["O", "9b", 0.1306, 0.4974, 0.113]], "relaxed_in": "r²SCAN+U (U = 2.4 eV on Ni)", "starting_structure": "a calculated one from the Materials Project"}, "values": {"sites": {"Ni": {"Vzz_1e21_V_per_m2": 14.1, "asymmetry": 0.0, "isotope": "61Ni", "quadrupole_coupling_size_MHz": 55.1, "highest_NQR_line_MHz": 27.6}, "Sb1": {"Vzz_1e21_V_per_m2": -1.35, "asymmetry": 0.0, "Vzz_axis": "along c", "isotope": "121Sb", "quadrupole_coupling_size_MHz": 17.8, "highest_NQR_line_MHz": 5.34}, "Sb2": {"Vzz_1e21_V_per_m2": -0.72, "asymmetry": 0.0, "Vzz_axis": "along c", "isotope": "121Sb", "quadrupole_coupling_size_MHz": 9.41, "highest_NQR_line_MHz": 2.82}, "Sb3": {"Vzz_1e21_V_per_m2": 0.41, "asymmetry": 0.0, "Vzz_axis": "along c", "isotope": "121Sb", "quadrupole_coupling_size_MHz": 5.33, "highest_NQR_line_MHz": 1.6}, "P1": {"Vzz_1e21_V_per_m2": -3.65, "asymmetry": 0.2}, "P2": {"Vzz_1e21_V_per_m2": -3.68, "asymmetry": 0.53}, "O1": {"Vzz_1e21_V_per_m2": 13.9, "asymmetry": 0.32, "isotope": "17O", "quadrupole_coupling_size_MHz": 8.6, "highest_NQR_line_MHz": 2.53}, "O2": {"Vzz_1e21_V_per_m2": 14.1, "asymmetry": 0.22, "isotope": "17O", "quadrupole_coupling_size_MHz": 8.73, "highest_NQR_line_MHz": 2.59}, "O3": {"Vzz_1e21_V_per_m2": 9.69, "asymmetry": 0.22, "isotope": "17O", "quadrupole_coupling_size_MHz": 6.0, "highest_NQR_line_MHz": 1.78}, "O4": {"Vzz_1e21_V_per_m2": 13.3, "asymmetry": 0.44, "isotope": "17O", "quadrupole_coupling_size_MHz": 8.22, "highest_NQR_line_MHz": 2.38}, "O5": {"Vzz_1e21_V_per_m2": 14.0, "asymmetry": 0.18, "isotope": "17O", "quadrupole_coupling_size_MHz": 8.65, "highest_NQR_line_MHz": 2.58}, "O6": {"Vzz_1e21_V_per_m2": 12.6, "asymmetry": 0.38, "isotope": "17O", "quadrupole_coupling_size_MHz": 7.77, "highest_NQR_line_MHz": 2.27}, "O7": {"Vzz_1e21_V_per_m2": 9.93, "asymmetry": 0.22, "isotope": "17O", "quadrupole_coupling_size_MHz": 6.15, "highest_NQR_line_MHz": 1.83}, "O8": {"Vzz_1e21_V_per_m2": 13.3, "asymmetry": 0.48, "isotope": "17O", "quadrupole_coupling_size_MHz": 8.24, "highest_NQR_line_MHz": 2.37}}}, "ground_state": {"method": "r²SCAN+U", "program": "our DFT code", "energy_above_hull_meV_per_atom": 13, "magnetic_order": "ferromagnetic", "kind_of_order_is_decided_in_this_method": false}, "notes_on_the_results": {"notes": ["By Löwdin's projections, Sb1's p orbital along the axis of Vzz holds 0.55 electrons, and the two across it 0.55 each on average; Sb2's p orbital along the axis of Vzz holds 0.55 electrons, and the two across it 0.55 each on average; Sb3's p orbital along the axis of Vzz holds 0.55 electrons, and the two across it 0.55 each on average. These counts move charge from anions to cations, so they compare only between sites with like neighbours, and to about 0.03 electron. In our tests an imbalance of under 0.2 electron followed the gradient poorly.", "The remaining notes are on the crystal's structure and ground state.", "The crystal's relaxation moved far from the starting structure.", "The magnetic order is undecided, since the lowest states are too close to rank with confidence. The spins lie 8.3 Å or more apart and hardly couple, so they would be paramagnetic at all but the lowest temperatures.", "The electrons with a U may settle in several states, and this is the lowest that a search found in this cell."]}, "run_times": {"this_property": ["Our DFT code, r²SCAN+U single point with electric field gradients (34 atoms, 98 k-points, spin-polarised): 70 s on 16 vCPUs (AMD EPYC).", "Our DFT code, r²SCAN+U single point (34 atoms, 98 k-points, spin-polarised): 76 s on 16 vCPUs (AMD EPYC).", "Together these used 39 vCPU-minutes."]}}